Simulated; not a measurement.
{"formula": "Ba3Fe2PdO9", "space_group": "P-3m1", "property": "electric field gradients and quadrupole couplings", "method": {"name": "r²SCAN+U (U = 2.5 eV on Fe)", "program": "dft", "known_error": "In our tests on 74 crystals, none a known magnet or with a U, 83 quadrupole couplings lay typically 10% from the measured ones, but small ones can be far off, and in four salts with nearly degenerate d orbitals Fe's Mössbauer splittings were mostly 1.6 to 3 times too large."}, "notes": ["The gradients are for atoms at rest. Vzz is the tensor's principal value of largest size. A coupling is the size of eQVzz/h, for the isotope's tabulated quadrupole moment Q (Stone, IAEA, INDC(NDS)-0833, 2021). A site's number counts its element's sites in the structure's order.", "The remaining notes are on the crystal's structure and ground state.", "r²SCAN+U can choose the wrong magnetic order, or give one to a crystal that really has none."], "caution": "Some of these results are doubtful; see the notes after them.", "structure": {"cell": {"a": 5.641, "c": 6.934}, "sites": [["Ba", "1a", 0, 0, 0], ["Ba", "2d", "1/3", "2/3", 0.3359], ["Fe", "2d", "1/3", "2/3", 0.8381], ["Pd", "1b", 0, 0, 0.5], ["O", "3e", 0.5, 0, 0], ["O", "6i", 0.1686, 0.8314, 0.6693]], "relaxed_in": "r²SCAN+U (U = 2.5 eV on Fe)", "starting_structure": "a calculated one from the Alexandria database"}, "values": {"sites": {"Ba1": {"Vzz_1e21_V_per_m2": 2.01, "asymmetry": 0.0, "isotope": "137Ba", "quadrupole_coupling_size_MHz": 11.5, "highest_NQR_line_MHz": 5.73}, "Ba2": {"Vzz_1e21_V_per_m2": -1.12, "asymmetry": 0.0, "isotope": "137Ba", "quadrupole_coupling_size_MHz": 6.39, "highest_NQR_line_MHz": 3.19}, "Fe": {"Vzz_1e21_V_per_m2": -0.15, "asymmetry": 0.0}, "Pd": {"Vzz_1e21_V_per_m2": null}, "O1": {"Vzz_1e21_V_per_m2": 14.3, "asymmetry": 0.02, "Vzz_axis": "towards a neighbouring Fe", "isotope": "17O", "quadrupole_coupling_size_MHz": 8.83, "highest_NQR_line_MHz": 2.65}, "O2": {"Vzz_1e21_V_per_m2": 15.3, "asymmetry": 0.03, "Vzz_axis": "along its bonds to Fe and Pd", "isotope": "17O", "quadrupole_coupling_size_MHz": 9.5, "highest_NQR_line_MHz": 2.85}}}, "ground_state": {"method": "r²SCAN+U", "program": "dft", "energy_above_hull_meV_per_atom": 74, "magnetic_order": "antiferromagnetic", "kind_of_order_is_decided_in_this_method": false}, "notes_on_the_results": {"notes": ["In 10²¹ V/m², Vzz comes out as −0.79 (asymmetry 0.00) at Pd. That isn't given as a value, since it's what is left of large parts that cancel, on which our codes have disagreed.", "By Löwdin's projections, O1's p orbital along the axis of Vzz holds 1.46 electrons, and the two across it 1.75 each on average; O2's p orbital along the axis of Vzz holds 1.43 electrons, and the two across it 1.75 each on average. These counts move charge from anions to cations, so they compare only between sites with like neighbours, and to about 0.03 electron. In our tests such counts followed large changes of a gradient, but not always those of about 10%.", "At Ba1, Ba2 and Fe, a coarser mesh of k-points may change the gradient by up to a quarter, or by 0.04 × 10²¹ V/m² where it is small.", "The gradients are those of the magnetic state, whose order, uneven filling of the orbitals or slight distortion can give a site a gradient or an asymmetry that the structure's symmetry forbids. Where it makes a site's atoms differ, the largest is given. Vzz runs from −1.12 to −0.75 at Ba2 and from −0.15 to −0.12 at Fe. An NQR line leaves out the hyperfine field of that order, which would split it.", "The remaining notes are on the crystal's structure and ground state.", "The magnetic order is undecided, since the lowest states are too close to rank with confidence.", "The electrons with a U may settle in several states, and this is the lowest that a search found in this cell.", "The ground state's Fermi level lies about 0.8 eV below a gap of about 0.6 eV, with 4 holes between them for every 30 atoms.", "The crystal comes out as a metal with its U, which suits insulators: a U favours moments, and an order of charges or orbitals that would open a gap can be missed."]}, "run_times": {"this_property": ["r²SCAN+U single point with electric field gradients, 2 runs (30 atoms, spin-polarised): 62 s (144 k-points) and 88 s (243 k-points) on 16 vCPUs (AMD EPYC).", "r²SCAN+U single point (30 atoms, 243 k-points, spin-polarised): 98 s on 16 vCPUs (AMD EPYC).", "Together these used 66 vCPU-minutes."]}}